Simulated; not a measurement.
{"formula": "Nb2Mn3Ni", "space_group": "R-3m", "property": "altermagnetism and spin splitting", "method": {"name": "r²SCAN", "program": "dft", "known_error": "Its classing of a given order agreed with a second analysis for all 137 antiferromagnets in our tests, so it is as sure as the calculated order and structure."}, "notes": ["The remaining notes are on the crystal's structure and ground state.", "A non-collinear magnetic order, of which none was calculated, may be lower.", "r²SCAN can give a metal moments that are too large, or that the real one lacks, and can choose the wrong order.", "r²SCAN's large moments on Mn made several metals' volumes over 5% too large in our tests."], "caution": "The crystal's structure or ground state is in some doubt; see the notes after the results.", "values": {"is_altermagnet": false, "largest_spin_moment_within_a_sphere_μB": 3.03}, "structure": {"cell": {"a": 4.958, "c": 12.011}, "sites": [["Nb", "6c", 0, 0, 0.376], ["Mn", "9d", 0.5, 0, 0.5], ["Ni", "3a", 0, 0, 0]], "relaxed_in": "r²SCAN", "starting_structure": "a calculated one from the Alexandria database"}, "ground_state": {"method": "r²SCAN", "program": "dft", "energy_above_hull_meV_per_atom": 38, "magnetic_order": "antiferromagnetic"}, "notes_on_the_results": {"notes": ["In the calculated order, spins are opposed in 2/3 of the Mn–Mn pairs at 2.48 Å. The real crystal's pattern can be another.", "It isn't an altermagnet, since a translation takes one spin's atoms to the other's, which makes the two spins' bands the same at every k-point. None of the orders that were searched is one.", "The remaining notes are on the crystal's structure and ground state.", "Another structure of this formula, one from Alexandria in space group P6_3/mmc, lies 7 meV per atom below the crystal.", "In its magnetic order, a distortion strains the crystal by up to 0.6% and shifts atoms by up to 0.09 Å, which is averaged out in the structure that is given."]}}